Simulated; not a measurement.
{"formula": "C12H8MnN2O4", "space_group": "C2/c", "property": "altermagnetism and spin splitting", "method": {"name": "r²SCAN+rVV10", "program": "dft", "known_error": "Its classing of a given order agreed with a second analysis for all 137 antiferromagnets in our tests, so it is as sure as the calculated order and structure."}, "notes": ["The remaining notes are on the crystal's structure and ground state.", "Without a U, the gap in r²SCAN+rVV10 of a compound with moments on an open d shell can be several times too narrow.", "r²SCAN+rVV10 can choose the wrong magnetic order, or give one to a crystal that really has none."], "caution": "The crystal's structure or ground state is in some doubt; see the notes after the results.", "structure": {"cell": {"a": 15.105, "b": 8.691, "c": 8.784, "beta": 115.67}, "sites": [["N", "8f", 0.0934, 0.2261, 0.1619], ["H", "8f", 0.0167, 0.1784, 0.5729], ["H", "8f", 0.0914, 0.0392, 0.8253], ["H", "8f", 0.2123, 0.2617, 0.3883], ["H", "8f", 0.2286, 0.4857, 0.9783], ["Mn", "4e", 0, 0.3836, 0.25], ["C", "8f", 0.0607, 0.1643, 0.0073], ["C", "8f", 0.1217, 0.0875, 0.9514], ["C", "8f", 0.1391, 0.3864, 0.6531], ["C", "8f", 0.1891, 0.2103, 0.2653], ["C", "8f", 0.2205, 0.0725, 0.0592], ["C", "8f", 0.2447, 0.3669, 0.7784], ["O", "8f", 0.0803, 0.4358, 0.7074], ["O", "8f", 0.1173, 0.3488, 0.5019]], "relaxed_in": "r²SCAN+rVV10", "starting_structure": "a measured one from the Crystallography Open Database"}, "values": {"is_altermagnet": false, "largest_spin_moment_within_a_sphere_μB": 4.17}, "ground_state": {"method": "r²SCAN+rVV10", "program": "dft", "energy_above_hull_meV_per_atom": 212, "magnetic_order": "antiferromagnetic"}, "notes_on_the_results": {"notes": ["In the calculated order, spins are opposed in all of the Mn–Mn pairs at 4.84 Å. The real crystal's pattern can be another.", "It isn't an altermagnet, since an inversion takes one spin's atoms to the other's, which makes the two spins' bands the same at every k-point. None of the orders that were searched is one.", "The remaining notes are on the crystal's structure and ground state.", "Its volume ends 7% smaller and its cell's b ends 7% shorter than in the measured structure from which it began."]}}